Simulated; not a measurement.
{"formula": "NaLiPbCl4", "space_group": "Imma", "property": "refractive index and optical absorption", "method": {"name": "r²SCAN with spin–orbit coupling, by independent particles, with the shift that would give HSE06's gap without the coupling, and without excitons, local fields or phonons", "program": "dft", "known_error": "In our tests it missed 15 measured gaps of compounds of Tl, Pb or Bi by 0.4 eV on average, mostly too low, and eight refractive indices were 4% too high."}, "notes": ["Each transition is smeared by 0.1 eV, which limits how well an onset is placed.", "In our tests on five halides of Tl or Pb, HSE06's gap with the coupling was 0.4 to 1.0 eV narrower than the measured one.", "The remaining notes are on the crystal's structure and ground state.", "Without spin–orbit coupling, the gap in r²SCAN+rVV10 of a halide of Tl or Pb is typically about 10% too narrow.", "With spin–orbit coupling a gap in r²SCAN+rVV10 is usually too narrow, so it needn't be nearer the real one than the gap without."], "values": {"refractive_index_at_long_wavelengths": 1.84, "electronic_permittivity": 3.39, "refractive_index_at_589_nm": 1.9, "refractive_index_at_589_nm_by_polarisation": {"along a": 1.88, "along b": 1.89, "along c": 1.91}, "birefringence_at_long_wavelengths": 0.024, "birefringence_at_589_nm": 0.03, "abbe_number": 21, "onset_of_direct_absorption_at_1_per_μm_eV": 4.29, "onset_above_band_gap_eV": 0.26, "onset_of_direct_absorption_at_10_per_μm_eV": 4.4, "direct_absorption_at_589_nm_per_μm": 0, "efficiency_of_an_ideal_solar_cell_0.5_μm_thick_by_direct_absorption_percent": 0.0}, "structure": {"cell": {"a": 7.827, "b": 8.139, "c": 11.246}, "sites": [["Na", "4c", 0.25, 0.25, 0.25], ["Li", "4e", 0, 0.25, 0.6389], ["Pb", "4a", 0, 0, 0], ["Cl", "8h", 0, 0.0055, 0.2543], ["Cl", "8i", 0.238, 0.25, 0.4983]], "relaxed_in": "r²SCAN+rVV10", "starting_structure": "a calculated one from the Alexandria database"}, "ground_state": {"method": "r²SCAN+rVV10", "program": "dft", "energy_above_hull_meV_per_atom": 60, "magnetic_order": "none"}, "notes_on_the_results": {"notes": ["Every transition is moved up by 0.54 eV, which without the coupling would make the least direct gap 4.77 eV, as in HSE06. The coupling narrows r²SCAN's least direct gap by 0.47 eV, to 3.75 eV, which the shift makes 4.29 eV. It narrows r²SCAN's band gap by 0.46 eV, and the same change turns the 4.49 eV in HSE06 into 4.04 eV.", "All polarisations reach 1 per μm together, at 4.29 eV.", "Up to 11 eV, the mean ε₂, smoothed by 0.1 eV, has peaks of 3.7 at 4.7 eV, 6.0 at 6.0 eV and 3.3 at 7.8 eV.", "Without the coupling, by the same functional and shift, absorption would reach 1 per μm at 4.81 eV, which is 0.32 eV above its band gap of 4.49 eV; the spread between polarisations would be 0.14 eV; the index at 589 nm would be 1.86; the Abbe number would be 26.0; a film's efficiency would be 0.0%."]}, "run_times": {"this_property": ["r²SCAN single point, 2 runs (14 atoms): 8 s (3×3×3 k-mesh) and 13 s (5×5×5 k-mesh) on 4 vCPUs (Intel Xeon).", "r²SCAN single point with band energies (14 atoms, 3×3×3 k-mesh, bands at 54 k-points): 6 s on 16 vCPUs (Intel Xeon).", "r²SCAN single point with band energies (14 atoms, 3×3×3 k-mesh, bands at 8 k-points): 13 s on 4 vCPUs (Intel Xeon).", "HSE06 single point with band energies (14 atoms, 16 k-points, bands at 4 k-points): 21 s on 16 vCPUs (Intel Xeon).", "r²SCAN+SOC single point with band energies (14 atoms, 3×3×3 k-mesh, with a search for the band edges over many further k-points): 8 s on 16 vCPUs (Intel Xeon).", "r²SCAN+SOC single point with independent-particle optics (14 atoms, 4×4×4 k-mesh, 12×12×12 k-mesh for the optics, 240 bands): 7.2 min on 16 vCPUs (Intel Xeon).", "r²SCAN single point with independent-particle optics (14 atoms, 4×4×4 k-mesh, 12×12×12 k-mesh for the optics, 120 bands): 1.7 min on 16 vCPUs (Intel Xeon).", "r²SCAN single point with independent-particle optics (14 atoms, 48 k-points, 120 bands, k·p interpolation between the k-points): 80 s on 4 vCPUs (Intel Xeon).", "Together these used 2.6 vCPU-hours."]}}